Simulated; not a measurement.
{"material": "amorphous SiO₂/largely crystalline HfO₂ with an oxide layer of 75% Te and 25% Dy", "family": "dipole layers between amorphous silica and largely crystalline hafnia", "design": {"dopant": "Te", "codopant": "Dy", "share": 25}, "added_cations_1e14_per_cm2": {"Dy": 1.81, "Te": 5.44}, "method": "Learned potentials made this structure. NEP89 quenched the two films, and PET-MAD relaxed them, and then, with every mass set to 25 u, melted the middle of the stack at 5000 K, held it at 3200 K for 4.5 ps, cooled it to 1400 K in 9 ps and then to 100 K, and relaxed it. r²SCAN in our DFT code at 500 eV (PAW, Γ point, dipole correction) then relaxed it for up to 12 steps, towards 0.12 eV/Å. Atoms tagged 0 stayed where the potentials put them, and those tagged 2 moved as one body. The undoped stacks' and crystalline oxides' values were calculated beforehand in our DFT code, with the same PAW files. A threshold shift is the vacuum step of a blank, which is the same stack with a layer of HfO₂, less this stack's. The learned potential is poor for open 4f shells, so it melted Y in place of Dy, and only the DFT relaxation tells the two apart. There Dy is trivalent, with its 4f electrons held in the core, so their levels are left out of the gap.", "check_against_measurements": "This method missed its check: for six elements, differences between mean shifts were 0.32 V off, where 0.25 was allowed and predicting no change gives 0.44. That supports a large change's direction, and not its size. The other quantities are unchecked. Measured with Dy alone, in other stacks: about −0.25 V from a 1 nm cap, of which an unknown share reached the interface (Van Elshocht et al., Journal of Vacuum Science and Technology B 27, 209, 2009). No measured shift was compared for Te.", "limits": "There is no silicon channel, gate metal or fixed charge, and the layer was put at the interface by hand. The potentials have no explicit long-range electrostatics. PET-MAD's energies favour large dipoles more than r²SCAN's do, so it probably exaggerates differences between layers. The slab's free faces can set its gap. The melt's height is fixed by an assumed volume for each oxide, which the added thickness mostly repeats.", "note": "This is one small glass. Its step scatters from glass to glass by 0.6 to 1.2 V, depending on the layer, so only the mean of many is a prediction. A state's shares are as our DFT code divides it among the atoms, and another division would give other shares.", "caution": "Some of these results are doubtful; see the notes after them.", "zero_of_the_shifts": "The blank only adds HfO₂ to HfO₂, which should shift nothing, yet its vacuum step lies 0.26 ± 0.05 V from that of the stack with no layer, for an unknown cause. So the zero of these shifts is unsure by about that much, and those from the blank were mostly more negative than the measured ones.", "threshold_shift_of_all_cells_V": {"mean": -0.775, "standard_error": 0.076, "cells": 127, "mean_from_the_stack_with_no_layer": -0.503}, "r2SCAN": {"vacuum_step_hafnia_less_silica_eV": 1.268, "slab_gap_eV": 2.909, "highest_filled_state_shares": {"O": 0.95, "Si": 0.0, "Hf": 0.05, "Te": 0.0, "Dy": 0.0}, "lowest_empty_state_shares": {"O": 0.44, "Si": 0.02, "Hf": 0.02, "Te": 0.5, "Dy": 0.01}, "threshold_shift_V": -1.815, "largest_force_left_eV_per_angstrom": 0.074, "dopants": {"Dy": {"effective_coordination_number": 6.25, "oxygen_bond_angstrom": 2.287, "share_of_its_oxygens_on_Si": 0.17, "share_of_its_oxygens_on_Hf": 0.58}, "Te": {"effective_coordination_number": 3.22, "oxygen_bond_angstrom": 1.914, "share_of_its_oxygens_on_Si": 0.16, "share_of_its_oxygens_on_Hf": 0.63}}, "Si_O_Si_bridges": 45, "oxygens_on_one_Si": 5, "O_O_bonds": 0}, "structure_from_the_learned_potentials": {"cell_angstrom": [10.5, 10.5, 30.0], "elements": "O O Si Si O O O O O Si O O O Si Si Si O O Si O Si O O Si O Si O Si O O O O O O O Si Si O Si O Si Si Si O O O Si Si O Si O O O O Si O O Si O O O O O O Si O O O O O Si O Hf O O O O Hf Hf Hf O O O O O Hf O Hf O Hf O O O O Hf Hf O O Hf O O O Hf Hf Hf O O O O Hf O O Hf O O Hf Hf O O O O O O O O Hf O Hf O O O O Hf O O O Hf Hf O Hf O O Hf O Te O Te O O O O O Te O Dy Te O O O Dy O O Te O O Te O", "tags": "01011100010100111110101100111011011000000010000101000001101110110101001122121222111121212111222212121112122211222112112212211112111212212221121211111111111111111111111", "positions_angstrom": [[4.548, 9.423, 6.316], [9.891, 3.417, 9.485], [1.286, 8.733, 8.925], [0.372, 2.042, 9.906], [5.257, 3.94, 13.066], [1.455, 2.476, 10.985], [8.358, 1.677, 8.486], [8.595, 7.397, 7.78], [8.01, 4.345, 7.592], [4.335, 7.119, 10.115], [7.079, 8.586, 5.827], [9.964, 0.909, 10.574], [4.397, 6.359, 8.703], [4.321, 5.8, 7.207], [5.205, 9.776, 10.926], [1.625, 1.971, 12.59], [8.668, 8.342, 10.103], [5.232, 7.136, 14.039], [9.855, 4.758, 10.69], [0.946, 1.65, 8.468], [9.366, 7.23, 9.175], [2.76, 8.645, 8.238], [6.08, 1.647, 9.713], [3.956, 3.58, 12.215], [8.089, 6.135, 5.6], [7.242, 4.876, 6.247], [6.851, 10.015, 11.002], [4.473, 1.897, 9.792], [4.889, 8.625, 9.821], [6.336, 0.711, 5.344], [4.164, 0.5, 10.617], [2.825, 7.0, 10.703], [6.229, 2.314, 7.384], [7.31, 7.91, 12.45], [2.984, 4.866, 12.252], [0.662, 1.818, 6.858], [0.393, 9.435, 6.251], [3.767, 2.085, 8.318], [6.037, 2.273, 5.786], [2.039, 2.406, 6.282], [8.977, 3.139, 8.055], [6.831, 1.205, 8.384], [0.197, 10.23, 11.453], [0.237, 0.528, 5.952], [6.647, 10.227, 7.763], [4.456, 2.57, 5.645], [3.451, 2.866, 6.901], [8.047, 8.967, 11.448], [1.895, 8.942, 5.809], [1.972, 5.957, 11.64], [9.952, 2.892, 6.773], [6.951, 3.549, 5.275], [3.434, 4.455, 7.183], [9.718, 8.455, 5.657], [8.378, 7.651, 6.192], [4.243, 3.226, 10.65], [0.762, 2.783, 13.607], [3.227, 8.516, 6.664], [9.412, 9.522, 12.173], [0.904, 5.168, 10.703], [1.207, 0.38, 12.535], [3.613, 6.975, 6.336], [4.906, 9.037, 12.354], [5.297, 6.592, 11.345], [6.135, 9.835, 6.266], [9.0, 5.792, 9.81], [0.512, 7.299, 9.102], [9.223, 4.223, 12.001], [0.296, 9.447, 7.864], [5.799, 5.492, 6.641], [5.706, 7.598, 12.562], [1.151, 9.443, 10.379], [1.483, 0.052, 23.196], [5.318, 8.806, 22.716], [10.333, 3.803, 16.41], [0.115, 0.055, 24.668], [1.186, 5.324, 18.772], [9.32, 1.801, 24.296], [1.482, 7.052, 23.194], [9.32, 8.8, 24.298], [0.024, 0.501, 16.439], [7.134, 8.798, 19.022], [7.419, 4.617, 14.51], [9.307, 7.242, 20.526], [5.363, 7.054, 24.675], [7.863, 3.491, 19.434], [8.175, 0.051, 24.724], [2.344, 3.618, 19.179], [2.595, 1.802, 22.912], [0.017, 5.367, 20.651], [1.368, 3.763, 21.038], [6.537, 0.196, 21.072], [0.116, 7.054, 24.669], [8.175, 3.552, 24.723], [4.067, 8.8, 24.3], [6.732, 7.052, 23.201], [7.872, 3.569, 17.377], [0.068, 5.307, 22.711], [9.235, 2.149, 16.808], [7.843, 1.802, 22.912], [3.654, 5.982, 19.542], [3.302, 7.894, 16.026], [5.26, 1.736, 20.6], [1.483, 3.552, 23.195], [2.878, 6.997, 17.974], [8.174, 7.051, 24.725], [5.363, 0.053, 24.673], [7.844, 5.303, 22.912], [4.093, 3.383, 20.13], [10.482, 1.723, 20.568], [7.846, 8.801, 22.912], [5.364, 3.553, 24.675], [4.067, 5.301, 24.301], [2.723, 3.272, 17.173], [9.11, 1.833, 18.915], [4.068, 1.8, 24.301], [7.726, 6.996, 19.343], [8.03, 0.18, 17.162], [0.068, 8.806, 22.712], [5.317, 5.306, 22.717], [1.211, 7.027, 21.133], [0.115, 3.553, 24.667], [2.922, 3.552, 24.723], [6.47, 6.786, 20.987], [1.315, 0.003, 21.098], [7.771, 0.092, 19.424], [6.481, 3.565, 21.055], [6.732, 0.051, 23.201], [3.921, 0.438, 19.767], [9.325, 3.451, 20.875], [9.854, 9.164, 18.578], [2.923, 0.051, 24.723], [10.116, 5.595, 17.288], [0.068, 1.806, 22.71], [2.596, 8.802, 22.908], [1.028, 7.085, 16.938], [9.319, 5.301, 24.297], [6.731, 3.552, 23.201], [5.316, 1.807, 22.717], [5.202, 5.25, 20.56], [8.376, 6.584, 17.319], [2.922, 7.051, 24.722], [0.221, 8.828, 20.538], [2.595, 5.302, 22.91], [9.473, 9.481, 16.769], [5.513, 3.296, 15.826], [3.678, 9.104, 20.07], [9.314, 10.483, 20.715], [9.984, 6.19, 15.054], [6.152, 7.478, 16.548], [3.212, 2.26, 12.852], [4.166, 5.478, 16.79], [5.019, 8.448, 15.523], [6.566, 1.812, 19.113], [6.581, 5.267, 16.647], [6.582, 2.935, 14.258], [8.458, 2.282, 14.957], [6.482, 5.213, 18.951], [1.979, 8.584, 19.222], [9.704, 4.113, 14.155], [9.168, 5.152, 19.122], [4.32, 8.437, 18.411], [3.425, 4.11, 15.683], [1.982, 5.404, 15.04], [1.265, 2.036, 19.102], [1.142, 7.094, 14.811], [1.142, 6.712, 12.792]]}, "structure_after_r2SCAN": {"cell_angstrom": [10.5, 10.5, 30.0], "elements": "O O Si Si O O O O O Si O O O Si Si Si O O Si O Si O O Si O Si O Si O O O O O O O Si Si O Si O Si Si Si O O O Si Si O Si O O O O Si O O Si O O O O O O Si O O O O O Si O Hf O O O O Hf Hf Hf O O O O O Hf O Hf O Hf O O O O Hf Hf O O Hf O O O Hf Hf Hf O O O O Hf O O Hf O O Hf Hf O O O O O O O O Hf O Hf O O O O Hf O O O Hf Hf O Hf O O Hf O Te O Te O O O O O Te O Dy Te O O O Dy O O Te O O Te O", "tags": "01011100010100111110101100111011011000000010000101000001101110110101001122121222111121212111222212121112122211222112112212211112111212212221121211111111111111111111111", "positions_angstrom": [[4.548, 9.423, 6.316], [9.897, 3.413, 9.476], [1.286, 8.733, 8.925], [0.375, 2.046, 9.909], [5.304, 3.88, 13.104], [1.485, 2.456, 10.961], [8.358, 1.677, 8.486], [8.595, 7.397, 7.78], [8.01, 4.345, 7.592], [4.333, 7.102, 10.132], [7.079, 8.586, 5.827], [9.963, 0.916, 10.569], [4.397, 6.359, 8.703], [4.321, 5.8, 7.207], [5.202, 9.755, 10.914], [1.668, 1.954, 12.572], [8.66, 8.321, 10.106], [5.209, 7.139, 14.048], [9.882, 4.755, 10.706], [0.946, 1.65, 8.468], [9.366, 7.217, 9.184], [2.76, 8.645, 8.238], [6.088, 1.651, 9.707], [4.015, 3.556, 12.236], [8.089, 6.135, 5.6], [7.242, 4.876, 6.247], [6.849, 9.994, 10.965], [4.479, 1.892, 9.796], [4.873, 8.608, 9.811], [6.336, 0.711, 5.344], [4.169, 0.481, 10.581], [2.824, 6.983, 10.715], [6.229, 2.314, 7.384], [7.304, 7.917, 12.462], [3.034, 4.831, 12.22], [0.662, 1.818, 6.858], [0.393, 9.435, 6.251], [3.767, 2.085, 8.318], [6.037, 2.273, 5.786], [2.039, 2.406, 6.282], [8.977, 3.139, 8.055], [6.831, 1.205, 8.384], [0.194, 10.235, 11.452], [0.237, 0.528, 5.952], [6.647, 10.227, 7.763], [4.456, 2.57, 5.645], [3.451, 2.866, 6.901], [8.039, 8.956, 11.449], [1.895, 8.942, 5.809], [1.992, 5.923, 11.672], [9.952, 2.892, 6.773], [6.951, 3.549, 5.275], [3.434, 4.455, 7.183], [9.718, 8.455, 5.657], [8.378, 7.651, 6.192], [4.288, 3.219, 10.653], [0.808, 2.778, 13.572], [3.227, 8.516, 6.664], [9.402, 9.531, 12.155], [0.928, 5.163, 10.687], [1.22, 0.371, 12.52], [3.613, 6.975, 6.336], [4.906, 9.036, 12.344], [5.311, 6.593, 11.348], [6.135, 9.835, 6.266], [9.017, 5.774, 9.81], [0.512, 7.299, 9.102], [9.265, 4.2, 12.013], [0.296, 9.447, 7.864], [5.799, 5.492, 6.641], [5.697, 7.594, 12.584], [1.144, 9.452, 10.367], [1.663, -0.106, 23.274], [5.498, 8.649, 22.795], [10.512, 3.665, 16.406], [0.295, -0.102, 24.747], [1.29, 5.181, 18.863], [9.5, 1.644, 24.374], [1.662, 6.894, 23.273], [9.5, 8.643, 24.377], [0.171, 0.405, 16.392], [7.4, 8.664, 19.046], [7.506, 4.56, 14.528], [9.486, 7.138, 20.572], [5.543, 6.897, 24.753], [8.047, 3.345, 19.504], [8.355, -0.106, 24.802], [2.558, 3.524, 19.324], [2.775, 1.644, 22.99], [0.182, 5.251, 20.739], [1.532, 3.627, 21.122], [6.756, 0.033, 21.128], [0.296, 6.897, 24.747], [8.355, 3.395, 24.801], [4.247, 8.643, 24.378], [6.912, 6.895, 23.279], [8.111, 3.524, 17.422], [0.248, 5.15, 22.79], [9.38, 2.033, 16.836], [8.023, 1.645, 22.99], [3.764, 5.596, 19.553], [3.464, 7.84, 16.216], [5.468, 1.546, 20.674], [1.662, 3.395, 23.273], [3.044, 6.809, 18.109], [8.354, 6.894, 24.804], [5.543, -0.104, 24.751], [8.024, 5.146, 22.99], [4.27, 3.17, 20.29], [10.704, 1.599, 20.628], [8.025, 8.644, 22.991], [5.544, 3.396, 24.753], [4.247, 5.144, 24.379], [2.919, 3.263, 17.296], [9.322, 1.713, 18.931], [4.248, 1.643, 24.38], [7.874, 6.848, 19.448], [8.205, 0.07, 17.184], [0.248, 8.649, 22.79], [5.497, 5.149, 22.796], [1.396, 6.878, 21.196], [0.295, 3.396, 24.745], [3.102, 3.395, 24.801], [6.606, 6.626, 21.042], [1.538, -0.163, 21.157], [7.992, -0.039, 19.486], [6.675, 3.414, 21.118], [6.912, -0.106, 23.279], [4.177, 0.222, 19.786], [9.498, 3.289, 20.929], [10.098, 9.175, 18.618], [3.103, -0.106, 24.802], [10.236, 5.396, 17.392], [0.248, 1.649, 22.788], [2.776, 8.645, 22.987], [1.211, 6.852, 16.994], [9.499, 5.144, 24.375], [6.911, 3.395, 23.279], [5.496, 1.65, 22.795], [5.379, 5.036, 20.645], [8.529, 6.446, 17.392], [3.102, 6.894, 24.8], [0.403, 8.697, 20.613], [2.775, 5.145, 22.988], [9.656, 9.391, 16.825], [5.683, 3.178, 15.873], [3.817, 8.943, 20.226], [9.523, 10.365, 20.783], [10.149, 6.077, 15.14], [6.342, 7.409, 16.493], [3.255, 2.215, 12.814], [4.372, 5.405, 16.77], [5.128, 8.388, 15.598], [6.765, 1.67, 19.168], [6.742, 5.189, 16.731], [6.698, 2.876, 14.288], [8.54, 2.234, 14.986], [6.618, 5.046, 19.006], [2.167, 8.426, 19.279], [9.768, 4.083, 14.198], [9.285, 5.049, 19.242], [4.553, 8.091, 18.693], [3.593, 4.007, 15.763], [2.232, 5.328, 14.993], [1.5, 1.912, 19.186], [1.308, 6.963, 14.931], [1.166, 6.629, 12.843]]}, "notes_on_the_results": {"known_limit": "Where our DFT code holds a lanthanide's 4f shell in the core, it uses pslibrary's PAW files with an added f projector. That projector was set by agreement with VASP, so a repeat in VASP isn't wholly independent. "}, "run_times": ["melt and quench of 2 cells with the learned potential PET-MAD, 64 runs (167 atoms): 2,079 to 9,464 s each on 4 vCPUs (AMD EPYC, Intel Xeon).", "r²SCAN relaxation in our DFT code, 127 runs (167 atoms): 166 to 764 s each on 16 vCPUs (AMD EPYC, Intel Xeon).", "HSE06 single point in our DFT code, 4 runs (167 atoms): 463 to 773 s each on 16 vCPUs (AMD EPYC)."]}